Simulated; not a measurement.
{"formula": "ScMoO4", "space_group": "Pbcn", "property": "dielectric response", "method": {"name": "r²SCAN+U (U = 2.7 eV on Mo) finite displacements for the vibrations and the Born charges, by forces and Berry phases, and HSE06 perturbation theory for the electronic permittivity, at 0 K, in its magnetic order", "program": "dft", "known_error": "In our tests of this method on magnetic insulators in which HSE06 gave a value, most of them with a U, the electronic permittivity was typically 5% from the measured one (12 crystals, whose mean errors reached 10%), and the static one typically 7% (15, many measured at room temperature, whose mean errors reached 21%), but no tested crystal had a moment on a 4d or 5d metal."}, "notes": ["Perturbation theory here doesn't take r²SCAN with spin, so the electronic permittivity is HSE06's, on the same structure.", "The indices and the reflectance, at normal incidence, hold well below the gap and above the vibrations, and the polarisability is by Clausius and Mossotti's relation. A single permittivity is a mean over directions, and the single index and the reflectance follow from the mean electronic permittivity. The principal indices are listed lowest first, and the birefringence is their spread.", "Tensors have x along a and y in the plane of a and b, and a Born tensor is that of the atom at its site's listed position, with a row for each direction of the field. An element's sites are numbered in the structure's order.", "The listed frequencies are harmonic, at Γ and transverse, with each degenerate set given once. Stability away from Γ wasn't calculated.", "The remaining notes are on the crystal's structure and ground state.", "The gap in r²SCAN+U may be too narrow, but a U on Mo or W can also open a gap in a crystal that is really a metal.", "r²SCAN+U can choose the wrong magnetic order, or give one to a crystal that really has none.", "A U can give moments to a compound with one d electron that really has none, as it does the metal SrVO₃, and VO₂, whose ions really pair."], "caution": "Some of these results are doubtful; see the notes after them.", "values": {"static_permittivity": 34.6, "electronic_permittivity": 6.04, "ionic_permittivity": 28.6, "refractive_index": 2.46, "principal_refractive_indices": [2.315, 2.471, 2.579], "birefringence": 0.264, "reflectance_below_the_gap": 0.178, "electronic_polarisability_Å3_per_formula_unit": 10.4, "static_permittivity_tensor": [[25.6, 0, 0], [0, 28.8, 0], [0, 0, 49.4]], "electronic_permittivity_tensor": [[6.11, 0, 0], [0, 6.65, 0], [0, 0, 5.36]], "born_charges_e": [{"site": "Sc", "mean": 4.55, "tensor": [[4.25, -1.43, -0.25], [0.53, 3.86, -0.25], [0.95, 0.47, 5.53]]}, {"site": "Mo", "mean": 6.57, "tensor": [[6.17, 0, 0.29], [0, 7.0, 0], [-0.81, 0, 6.55]]}, {"site": "O1", "mean": -2.79, "tensor": [[-2.34, -0.53, 1.11], [-0.42, -2.3, -0.53], [1.21, -0.45, -3.73]]}, {"site": "O2", "mean": -2.77, "tensor": [[-2.87, 1.71, 0.89], [1.77, -3.13, -0.51], [0.75, -0.13, -2.32]]}], "infrared_active_frequencies_cm-1": [96, 120, 149, 159, 188, 197, 206, 223, 234, 255, 266, 266, 287, 320, 340, 340, 357, 383, 397, 403, 443, 448, 457, 547, 562, 565, 574, 662, 759], "permittivity_that_each_adds": [0.63, 0.06, 0.03, 6.52, 0.65, 0.22, 3.62, 2.01, 1.88, 1.05, 0.8, 0.31, 3.65, 0.6, 0.16, 0.07, 0.46, 1.69, 0.1, 0.93, 0.01, 0.58, 0.45, 0.79, 0.3, 0.48, 0.51, 0.0, 0.0], "other_optical_frequencies_cm-1": [101, 127, 136, 170, 185, 210, 218, 222, 234, 242, 256, 272, 281, 291, 314, 316, 326, 332, 347, 394, 409, 425, 426, 429, 431, 435, 449, 475, 493, 494, 517, 565, 570, 581, 650, 663, 729, 740, 767, 770], "highest_polar_longitudinal_frequency_cm-1": 815}, "structure": {"cell": {"a": 4.747, "b": 5.75, "c": 10.144}, "sites": [["Sc", "4a", 0, 0, 0], ["Mo", "4c", 0, 0.3385, 0.25], ["O", "8d", 0.2041, 0.281, 0.0925], ["O", "8d", 0.2389, 0.0553, 0.3263]], "relaxed_in": "r²SCAN+U (U = 2.7 eV on Mo)", "starting_structure": "a calculated one from the Alexandria database"}, "ground_state": {"method": "r²SCAN+U", "program": "dft", "energy_above_hull_meV_per_atom": 37, "magnetic_order": "antiferromagnetic"}, "notes_on_the_results": {"notes": ["Of the 28.6 that the ions add to the mean permittivity, 6.52 comes from the vibration at 159 cm⁻¹ (kinetic energy 37% Sc, 32% Mo and 31% O), 3.65 from that at 287 cm⁻¹ (38% O, 37% Sc and 25% Mo) and 3.62 from that at 206 cm⁻¹ (48% Sc, 40% O and 13% Mo). The lowest vibration that adds 0.1 or more is at 96 cm⁻¹ (63% Sc and 31% O), and adds 0.63. The polar vibrations' mean frequency, weighted by what each adds and taken over inverse squares, is 213 cm⁻¹.", "The lowest optical vibration's kinetic energy is 63% Sc and 31% O, and the highest one's 81% O and 19% Mo.", "Where the gap without exact exchange is narrow or closed, as it is here, HSE06's electronic permittivity can be far off.", "The structure's symmetry forbids piezoelectricity.", "For comparison, the crystal was relaxed again and calculated wholly in PBEsol, with a U of 4.38 eV on Mo. Its volume there is 1.1% smaller. Its gap on the k-mesh is then 1.09 eV. That gives a mean electronic permittivity of 7.13 and a static one of 38.2, with the lowest vibration at 89 cm⁻¹. That relaxation, and any run in PBEsol with phonons or Berry phases, count in this record's times, but not in its values."]}, "run_times": {"this_property": ["r²SCAN+U finite-difference Γ-point phonons with their ground state (24 atoms, 80 k-points, spin-polarised): 40 min on 16 vCPUs (AMD EPYC).", "r²SCAN+U single point with Berry-phase polarisation, 19 runs (24 atoms, 224 k-points, spin-polarised): 2.5 to 5.4 min each on 16 vCPUs (AMD EPYC), summing to 83 min.", "HSE06 single point (24 atoms, 36 k-points, spin-polarised): 5.3 min on 16 vCPUs (AMD EPYC).", "HSE06 DFPT permittivity and Born charges with their ground state (24 atoms, 36 k-points, spin-polarised): 62 min on 32 vCPUs (AMD EPYC).", "PBEsol+U single point, 5 runs (24 atoms, spin-polarised): from 25 s (36 k-points) to 84 s (144 k-points) on 4 vCPUs (Intel Xeon), summing to 3.2 min.", "PBEsol+U search for the lowest filling of the orbitals, 2 runs (24 atoms, 12 k-points, spin-polarised, light settings): 23 to 97 s each on 4 vCPUs (Intel Xeon).", "PBEsol+U relaxation (24 atoms, 36 k-points, spin-polarised, 6 steps): 38 s on 4 vCPUs (Intel Xeon 6975P-C).", "PBEsol+U single point with band energies, 3 runs (24 atoms, 144 k-points, spin-polarised): from 76 s (bands at 10 k-points) to 2.1 min (bands at 73 k-points) on 4 vCPUs (Intel Xeon), summing to 4.7 min.", "PBEsol+U DFPT Γ-point phonons, permittivity and Born charges with their ground state (24 atoms, 80 k-points, 320-point k-mesh for the field's response in a reduced basis, spin-polarised): 35 min on 16 vCPUs (AMD EPYC).", "Together these used 77 vCPU-hours."]}}